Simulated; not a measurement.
{"formula": "RhPtSb4", "space_group": "P2_1/c", "property": "optical response and colour of a metal", "method": {"name": "r²SCAN", "program": "dft", "known_error": "In our tests on 21 metals, its reflectance near 633 nm missed the measured one by 4 percentage points in the median, but by 19 to 28 in copper, TiN and AuAl₂, and in an earlier test by 38 in VN."}, "notes": ["The spectrum is that of independent particles, without local fields or spin–orbit coupling. The free electrons' damping isn't calculated, but taken as 0.1 eV. The transitions between bands are smeared by 0.1 eV, and their lifetimes, which would smooth peaks and dips, are left out.", "A reflectance is a flat surface's at normal incidence, and the colour is that of its mirror reflection in daylight. They and ε are means over polarisations. The film is free-standing and has that mean ε, and the sunlight is AM1.5G. The sphere is far smaller than the wavelength, and a value for a range is a mean over photon energy.", "The lowest plasmon is taken as the first energy at which ε₁ rises through zero with an ε₂ under 2, or under 5 if that zero is sharp. The strongest peak of energy loss can lie far higher. Over 8 eV ε₁ often grazes zero, so the plasmon can be many eV wide, and another zero could have counted. Its energy hasn't been tested against measurement."], "structure": {"cell": {"a": 6.472, "b": 6.468, "c": 6.466, "beta": 90.14}, "sites": [["Rh", "2a", 0, 0, 0], ["Pt", "2d", 0.5, 0, 0.5], ["Sb", "4e", 0.1212, 0.1297, 0.3715], ["Sb", "4e", 0.369, 0.6226, 0.376]], "relaxed_in": "r²SCAN", "starting_structure": "a calculated one from the Alexandria database"}, "values": {"unscreened_plasma_energy_of_free_electrons_eV": 3.41, "least_unscreened_plasma_energy_over_polarisations_eV": 3.19, "polarisation_of_plasmon_and_onset": "in the direction in which the crystal conducts best", "lowest_plasmon_eV": 17.4, "interband_onset_eV": null, "reflectance_percent": {"450 nm": 57, "550 nm": 56, "633 nm": 54, "650 nm": 54}, "permittivity_at_633_nm": {"ε1": 16, "ε2": 28}, "interband_ε2": {"0.5 eV": 37, "0.75 eV": 15, "1 eV": 12, "1.25 eV": 18, "1.5 eV": 17, "2 eV": 28, "3 eV": 22, "5 eV": 8.2}, "colour_CIELAB": {"L*": 80, "a*": -1, "b*": -1, "C*": 2}, "sunlight_absorbed_by_an_opaque_piece_percent": 46, "daylight_through_a_10_nm_film_percent": 14, "width_of_hyperbolic_range_eV": 0.0, "absorption_of_a_small_sphere_in_water_um2_per_um3": {"400 to 700 nm": 9.1, "700 to 1350 nm": 3.9}, "mean_interband_ε2_from_800_to_2500_nm": 18}, "ground_state": {"method": "r²SCAN", "program": "dft", "energy_above_hull_meV_per_atom": 59, "magnetic_order": "none"}, "notes_on_the_results": {"notes": ["The free electrons' plasma energy is 3.41 eV (3.6 along b, 3.4 at 29° from c and 3.2 at 29° from a). The plasmon is given for light polarised in the direction in which the crystal conducts best. That polarisation's ε₁ first rises through zero at 0.86 eV, but with an ε₂ of 13 that is too damped to count as a plasmon. The lowest zero that is sharp, or has little loss, is the plasmon at 17.40 eV.", "Up to 8 eV, the mean ε₂ of the transitions between bands has a local peak of 29 at 2.3 eV. For light polarised in the direction in which the crystal conducts best, the ε₂ of the transitions between bands is already over 1 at 0.3 eV, the lowest energy that is looked at, so no onset is given. A clear window, in which it stays under 1 just above the plasmon, is looked for only where the plasmon lies under 5 eV.", "Between 0.5 and 5 eV, a small sphere of it in water absorbs with its most prominent peak at 0.85 eV, where its cross-section for each volume is 6.7 μm² per μm³ and ε is −2.8 + 13i for the polarisation that absorbs most. By 5 eV that cross-section has risen further, to 65. The sphere's plasmon needs ε₁ near −3.5 and a small ε₂.", "From 2.56 eV to 2.83 eV, ε₁ is negative for one polarisation and positive for another. But to count as hyperbolic it has to be larger in size than ε₂ in both, and no such range is 0.05 eV wide. Within that stretch it comes nearest at 2.72 eV, where ε is −1.8 + 25i nearly perpendicular to the bc plane and 1.4 + 24i along b."]}, "run_times": {"this_property": ["r²SCAN single point with independent-particle optics (12 atoms, 240 k-points, 120-point k-mesh for the optics, 193 bands, k·p interpolation between the k-points): 1.7 min on 16 vCPUs (Intel Xeon)."]}}